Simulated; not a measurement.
{"formula": "ZrNiAs", "space_group": "P6_3/mmc", "property": "plasma frequency and Fermi velocity", "method": {"name": "r²SCAN", "program": "The DFT code and BoltzTraP2 26.3.1", "known_error": "In our tests on 28 metals, its plasma frequencies missed the measured ones by 13% in the median and were mostly too high, most of all in the magnets Fe and FeSn, at 1.7 and 2.6 times the measured."}, "notes": ["BoltzTraP2 interpolated the bands from 1400 irreducible k-points. The sums over the Fermi surface are at 300 K, without spin–orbit coupling. The plasma frequency is Drude's, unscreened. All electrons are taken to have one mean free path λ, which isn't calculated. Correlations that make electrons heavier are left out."], "caution": "Some of these results are doubtful; see the notes after them.", "values": {"plasma_frequency_eV": 0.83, "rms_fermi_velocity_1e5_m_per_s": 2.1, "resistivity_times_mean_free_path_1e-16_ohm_m2": 176, "lowest_plasma_frequency_eV": 0.77, "highest_plasma_frequency_eV": 0.93, "resistivity_times_mean_free_path_along_best_axis_1e-16_ohm_m2": 164, "resistivity_times_mean_free_path_along_worst_axis_1e-16_ohm_m2": 182}, "structure": {"cell": {"a": 3.936, "c": 14.213}, "sites": [["Zr", "2a", 0, 0, 0], ["Zr", "2b", 0, 0, 0.25], ["Ni", "4f", "1/3", "2/3", 0.1527], ["As", "4f", "1/3", "2/3", 0.6163]], "relaxed_in": "r²SCAN", "starting_structure": "a calculated one from the Alexandria database"}, "ground_state": {"method": "r²SCAN", "program": "dft", "energy_above_hull_meV_per_atom": 0, "magnetic_order": "none"}, "notes_on_the_results": {"notes": ["The plasma frequency is 0.77 eV in the ab plane and 0.93 along c, with a root mean square of 0.83. On their own k-mesh, these sums have 0.094 states per eV and atom at the Fermi level.", "The resistivity times λ is 182 × 10⁻¹⁶ Ω m² in the ab plane and 164 along c, with a harmonic mean of 176.", "In this method it has few carriers, whose number rests on a slight overlap of the bands, so these figures are only rough."]}, "run_times": {"this_property": ["r²SCAN single point with band energies (12 atoms, 300 k-points, bands at 57 k-points): 22 s on 4 vCPUs (Intel Xeon).", "r²SCAN single point with band energies, 9 runs (12 atoms, 300 k-points): from 11 s (bands at 99 k-points) to 40 s (bands at 320 k-points) on 16 vCPUs, summing to 2.9 min.", "BoltzTraP2, band interpolation and Boltzmann transport, 5 runs (12 atoms, 10 bands): from 3 s (57 irreducible k-points) to 20 s (1,400 irreducible k-points) on 4 vCPUs (AMD EPYC), summing to 37 s.", "Together these used 50 vCPU-minutes."]}}